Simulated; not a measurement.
{"formula": "Ni3PdPt12", "space_group": "P4/mmm", "property": "Bader charges", "method": {"name": "r²SCAN, with Bader's analysis of the density", "program": "our DFT code", "known_error": "In our tests on over 100 crystals, our DFT code's and VASP's mean charges of an element differed by 0.01 e in the median, and by about 0.3 e at most, in perchlorates, where our DFT code's match a calculation with all the electrons."}, "notes": ["Sites are numbered by element in the order of the structure's list, and are given only where an element's atoms differ by 0.05 e or more.", "A Bader charge is not an oxidation state: in a salt it's usually smaller, and in an alloy it also counts how the atoms share the space.", "Our own script averages the atoms' charges, and gives any maximum of the density on a bond between two like atoms of a non-metal or metalloid to those atoms.", "Electrons between the atoms, as in an electride, count as an atom's unless the density has a maximum there.", "The values leave out spin–orbit coupling.", "The remaining notes are on the crystal's structure and ground state.", "r²SCAN can give a metal moments that are too large, or that the real one lacks, and can choose the wrong order."], "caution": "The crystal's structure or ground state is in some doubt; see the notes after the results.", "structure": {"cell": {"a": 3.871, "c": 15.498}, "sites": [["Ni", "1a", 0, 0, 0], ["Ni", "2g", 0, 0, 0.2472], ["Pd", "1b", 0, 0, 0.5], ["Pt", "1c", 0.5, 0.5, 0], ["Pt", "1d", 0.5, 0.5, 0.5], ["Pt", "2h", 0.5, 0.5, 0.2468], ["Pt", "4i", 0, 0.5, 0.124], ["Pt", "4i", 0, 0.5, 0.3693]], "relaxed_in": "r²SCAN", "starting_structure": "a calculated one from the Alexandria database"}, "values": {"mean_charges_e": {"Ni": 0.56, "Pd": 0.17, "Pt": -0.16}, "charges_of_unlike_sites_e": {"Pt1": -0.19, "Pt2": -0.1, "Pt3": -0.15, "Pt4": -0.19, "Pt5": -0.13}, "mean_basin_volumes_Å3": {"Ni": 9.8, "Pd": 13.5, "Pt": 15.8}}, "ground_state": {"method": "r²SCAN", "program": "our DFT code", "energy_above_hull_meV_per_atom": 10, "magnetic_order": "antiferromagnetic", "kind_of_order_is_decided_in_this_method": false}, "notes_on_the_results": {"notes": ["The remaining notes are on the crystal's structure and ground state.", "The magnetic order is undecided, since the lowest states are too close to rank with confidence."]}, "run_times": {"this_property": ["Our DFT code, r²SCAN single point with Bader charges (32 atoms, 576 k-points, spin-polarised): 5.0 min on 16 vCPUs (Intel Xeon)."]}}